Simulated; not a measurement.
{"material": "amorphous As₄₀Ge₂₀Te₄₀", "nominal_atomic_percent": {"As": 40.0, "Ge": 20.0, "Te": 40.0}, "how_its_cells_were_made": "A learned potential (a NEP) cooled 6 melts of about 100 atoms (starting temperature 1200 K) at 0.7 K/ps, under 0.3 GPa, and another, PET-MAD, annealed them. VASP, in r²SCAN+rVV10 without spin, then relaxed each glass's atoms and volume at 0 K. The melts were cooled under a load, which was chosen to bring six trial glasses near their measured densities. So fast a quench leaves more disorder than a real glass has, and the composition may really crystallise or unmix.", "cell": "Number 2 of 6. One cell's values scatter about the glass's.", "atoms_in_the_cell": {"As": 40, "Ge": 20, "Te": 40}, "structure": {"method": "A learned potential's quench, last relaxed in r²SCAN+rVV10 by our DFT code.", "cubic_cell_side_angstrom": 14.506, "positions_angstrom": {"As": [[1.87, 6.21, 3.25], [1.73, 9.09, 10.74], [7.92, 0.6, 8.68], [2.62, 11.94, 13.56], [13.38, 12.71, 5.55], [7.02, 12.78, 9.0], [3.43, 14.13, 7.6], [8.83, 6.43, 8.84], [8.82, 10.63, 2.52], [12.96, 2.17, 4.19], [13.58, 11.57, 0.95], [4.22, 8.12, 13.94], [4.79, 13.65, 9.65], [11.34, 7.3, 11.59], [2.57, 1.98, 4.12], [6.82, 10.13, 14.03], [7.91, 12.8, 11.35], [12.14, 4.29, 8.87], [0.63, 0.93, 0.82], [9.51, 8.96, 11.41], [13.04, 2.73, 10.59], [11.76, 4.84, 13.64], [1.24, 12.11, 2.06], [8.85, 11.41, 0.18], [6.71, 14.32, 2.33], [7.77, 7.26, 4.28], [2.57, 5.73, 5.58], [0.78, 3.36, 0.92], [0.48, 4.8, 6.61], [5.94, 13.42, 12.76], [11.57, 3.01, 0.78], [2.09, 3.87, 8.26], [10.24, 3.61, 12.15], [12.05, 13.21, 1.98], [2.75, 11.37, 11.14], [7.11, 2.41, 14.36], [9.02, 0.48, 10.92], [0.85, 13.35, 4.2], [4.31, 2.75, 5.73], [13.85, 0.26, 2.88]], "Ge": [[3.93, 8.26, 11.48], [0.67, 2.26, 9.42], [8.41, 4.37, 13.6], [4.62, 10.94, 3.58], [12.2, 10.64, 9.99], [13.36, 3.73, 2.32], [9.26, 3.54, 6.16], [0.34, 11.29, 6.99], [10.94, 6.78, 7.32], [0.54, 2.62, 5.46], [5.8, 1.37, 12.47], [8.17, 12.73, 3.63], [5.96, 6.25, 5.84], [10.42, 5.32, 10.36], [7.68, 9.13, 5.87], [7.48, 13.45, 0.19], [2.26, 9.6, 14.32], [6.44, 10.04, 2.0], [2.44, 3.89, 2.59], [8.36, 8.28, 13.51]], "Te": [[4.52, 6.03, 10.22], [12.9, 1.03, 13.99], [14.45, 0.86, 7.34], [13.96, 4.59, 12.18], [1.84, 9.58, 2.43], [10.01, 14.11, 4.85], [9.21, 0.87, 14.39], [14.4, 8.81, 6.33], [5.14, 10.39, 10.62], [10.68, 2.29, 7.93], [5.68, 1.68, 9.71], [8.23, 1.89, 4.38], [5.5, 0.4, 6.12], [2.98, 11.69, 6.63], [12.75, 8.14, 9.51], [1.79, 5.67, 10.09], [3.36, 2.27, 12.98], [6.0, 8.47, 7.68], [4.46, 4.36, 0.93], [2.04, 0.68, 10.98], [0.07, 12.64, 13.18], [14.39, 11.99, 9.51], [0.32, 8.6, 12.85], [10.05, 7.64, 0.9], [10.55, 5.39, 4.99], [11.17, 10.76, 12.41], [2.68, 8.13, 6.64], [6.65, 11.6, 5.44], [7.36, 4.6, 7.66], [13.74, 6.15, 3.25], [10.55, 11.87, 8.34], [9.02, 5.17, 1.53], [2.65, 6.04, 14.04], [6.93, 6.26, 12.65], [4.3, 13.45, 2.54], [5.66, 7.64, 2.78], [10.27, 9.31, 6.5], [5.93, 3.84, 3.97], [11.33, 14.08, 10.1], [12.17, 11.21, 3.78]]}}, "density": {"method": "The volume that VASP's r²SCAN+rVV10 gave after the learned potential's quench.", "known_error": "It was about 4% under the measured density in 32 chalcogenide glasses and films.", "g_per_cm3": 5.2}, "thermal_conductivity": {"method": "Calculated by the harmonic theory of Allen and Feldman, in r²SCAN+rVV10 without spin, by our plane-wave PAW DFT code. That relaxed the cell's atoms again at its volume, to 0.003 eV/Å, and found its force constants by perturbation theory, at 300 eV and Γ. They were interpolated to 4×4×4 wavevectors. The long-ranged forces of the Born charges are left out in this cell, and the levels there are smeared by 0.05 eV. A mode's diffusivity sums its couplings to the others by the heat flux, and we gave that sum's delta function a Gaussian's standard deviation of 0.36 meV, which is four spacings of the lower half of the modes. The modes have Bose–Einstein statistics, and the structure is frozen at every temperature. Anharmonicity, the long free paths of sound waves, any electrons' heat and a film's interfaces are left out.", "known_error": "It usually reads low, and it failed its check on changes. For about 35 chalcogenide glasses and films at room temperature, it gave a median of about 0.75 of the measured value, and 0.6 to 1.15 for eight in ten. Most bulk selenides read about 0.7, as did Ge₂Sb₂Te₅, the best-measured film, while one laboratory's films and two Te-rich glasses mostly read high. It followed the changes among bulk Ge–Ga–Se glasses, but among like tellurides it did worse than assuming none. Other temperatures are unchecked, and many such glasses soften or crystallise below 600 K.", "at_300_k_w_per_m_k": 0.132, "along_x_y_and_z_at_300_k_w_per_m_k": [0.115, 0.147, 0.135], "by_temperature_w_per_m_k": {"100 K": 0.123, "150 K": 0.128, "200 K": 0.13, "250 K": 0.132, "300 K": 0.132, "400 K": 0.133, "500 K": 0.133, "600 K": 0.133}, "notes_on_the_results": {"cautions": ["Its response to a field was very uneven, or off by over 10% by the program's estimate, so it was run again without the field."]}}, "run_times": ["r²SCAN+rVV10 relaxation, perturbation theory with a field and Allen–Feldman sums in our DFT code (100 atoms): 1,152 s on 16 vCPUs (AMD EPYC).", "r²SCAN+rVV10 relaxation, perturbation theory and Allen–Feldman sums in our DFT code (100 atoms): 903 s on 16 vCPUs (AMD EPYC)."]}